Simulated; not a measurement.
{"formula": "NiScON", "space_group": "P4/mmm", "property": "band gap and magnetic moments under pressure", "method": {"name": "r²SCAN, from cells of slightly less and more volume with the shape and atoms relaxed, at 0 K", "program": "dft", "known_error": "In our tests of r²SCAN on nine mostly stiff crystals without moments, the gap's dE/d ln V was on average 1.0 eV from the measured one and its dE/dP 7 meV per GPa, though a soft crystal's error per GPa can be many times that, and those tests say nothing of a magnet's slopes."}, "notes": ["The remaining notes are on the crystal's structure and ground state.", "r²SCAN can choose the wrong magnetic order, or give one to a crystal that really has none."], "caution": "Some of these results are doubtful; see the notes after them.", "structure": {"cell": {"a": 3.103, "c": 4.241}, "sites": [["Ni", "1a", 0, 0, 0], ["Sc", "1d", 0.5, 0.5, 0.5], ["O", "1c", 0.5, 0.5, 0], ["N", "1b", 0, 0, 0.5]], "relaxed_in": "r²SCAN", "starting_structure": "a calculated one from the Open Quantum Materials Database"}, "values": {"gap_slope_with_pressure_meV_per_GPa": 0.6, "gap_slope_with_log_volume_eV": -0.12, "least_direct_gap_slope_with_log_volume_eV": -0.12, "log_moment_slope_with_log_volume": 0.17, "hydrostatic_bulk_modulus_GPa": 210}, "ground_state": {"method": "r²SCAN", "program": "dft", "energy_above_hull_meV_per_atom": 252, "band_gap_eV": 0.67, "magnetic_order": "antiferromagnetic"}, "notes_on_the_results": {"notes": ["With 2% less and more volume (steps of 0.02 in ln V), and the shape and atoms relaxed, in the same magnetic order, the pressure changes by +4.37 and −4.01 GPa, which is a bulk modulus of 210 GPa. Each 1% of volume changes a by 0.36% and c by 0.28%.", "The r²SCAN gap changes by +2 meV when squeezed and by −3 meV when stretched, so dE/d ln V is −0.12 eV and dE/dP is 0.6 meV per GPa.", "The gap stays direct, so the least direct gap has nearly the same slope.", "The integral of the spin density's size, which is 0.43 μB per atom, changes by −0.34% when squeezed and by +0.32% when stretched, so d ln m/d ln V is 0.17.", "A slope of under 1 eV in the volume is within the method's error, so even its sign is unsure.", "The remaining notes are on the crystal's structure and ground state.", "Without a U, the gap in r²SCAN of a compound with moments on an open d shell can be several times too narrow."]}, "run_times": {"this_property": ["r²SCAN relaxation in a fixed cell, 6 runs (8 atoms, 432 k-points, spin-polarised, 1 step): 7 to 12 s each on 16 vCPUs (AMD EPYC), summing to 57 s.", "r²SCAN single point with band energies, 3 runs (8 atoms, 432 k-points, bands at 72 k-points, spin-polarised): 20 s each on 4 vCPUs (AMD EPYC), summing to 60 s.", "Together these used 19 vCPU-minutes."]}}